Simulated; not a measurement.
{"formula": "Ca2Br3Cl", "space_group": "C2/m", "property": "one free layer's structure and bands, and the energy to peel it off the crystal", "method": {"name": "r²SCAN+rVV10, with HSE06 for the gap that is marked so", "program": "dft", "known_error": "In our tests its exfoliation energies lay within the wide scatter of measurements for three crystals and 35% under the one measurement for a fourth, the gaps of 11 monolayers were on average a fifth narrower than tunnelling spectra give on a substrate (which itself narrows them), and the ionisation energies of three dichalcogenides were within 0.15 eV of the usual values on a substrate, so that with the narrow gaps their affinities came out 0.4 to 0.6 eV too large, while wide-gap BN's ionisation energy was 1.5 eV too small. Those tests were all without HSE06."}, "notes": ["The layer's values leave out spin–orbit coupling.", "The shortest contact between the crystal's layers is Br–Br.", "The layer was relaxed with about 14 Å of vacuum between its images, keeping its symmetry, and wasn't tested for distortions or unstable vibrations. Its cell is converged to about 0.3% by its stress, with any steps made between relaxations in fixed cells.", "The space group and the ground state are the bulk crystal's, as are the sizes of the errors in the later notes, though their warnings about the method hold for the layer too.", "The remaining notes are on the crystal's structure and ground state.", "The gap of a halide in r²SCAN+rVV10 is typically 25 to 35% too narrow, by our tests."], "caution": "Some of these results are doubtful; see the notes after them.", "values": {"exfoliation_energy_meV_per_Å2": 9.7, "exfoliation_energy_meV_per_atom": 49, "layer_band_gap_eV": 5.64, "layer_gap_is_direct": true, "layer_valence_top_at": "Γ", "layer_conduction_bottom_at": "Γ", "layer_band_gap_hse06_eV": 6.5, "layer_ionisation_energy_eV": 8.03, "layer_electron_affinity_eV": 2.39, "layer_magnetic_order": "none", "layer_thickness_between_outermost_nuclei_Å": 3.4, "layer_strain_when_freed_percent": {"least": -0.6, "greatest": -0.5}, "layer_spacing_in_the_crystal_Å": 6.08, "shortest_contact_between_layers_Å": 3.9}, "structure": {"free_layer": {"layer_group_in_its_standard_setting": "p2_1/m11", "cell": {"a": 4.181, "b": 14.457, "gamma": 90.0}, "columns": ["element", "x", "y", "height_Å"], "atoms": [["Ca", 0.75, 0.6263, -0.092], ["Ca", 0.25, 0.8738, -0.077], ["Ca", 0.75, 0.1262, 0.077], ["Ca", 0.25, 0.3737, 0.092], ["Br", 0.25, 0.7075, -1.701], ["Br", 0.75, 0.964, -1.61], ["Br", 0.75, 0.4528, -1.544], ["Br", 0.25, 0.5472, 1.544], ["Br", 0.25, 0.036, 1.61], ["Br", 0.75, 0.2925, 1.701], ["Cl", 0.25, 0.2087, -1.247], ["Cl", 0.75, 0.7913, 1.247]], "relaxed_in": "r²SCAN+rVV10"}, "bulk_crystal": {"cell": {"a": 17.119, "b": 4.202, "c": 12.408, "beta": 123.67}, "sites": [["Ca", "4i", 0.1251, 0, 0.3629], ["Ca", "4i", 0.3773, 0, 0.1223], ["Br", "4i", 0.0619, 0, 0.6894], ["Br", "4i", 0.1885, 0, 0.0691], ["Br", "4i", 0.3186, 0, 0.4454], ["Cl", "4i", 0.4403, 0, 0.81]], "relaxed_in": "r²SCAN+rVV10", "starting_structure": "a calculated one from the Alexandria database"}}, "ground_state": {"method": "r²SCAN+rVV10", "program": "dft", "energy_above_hull_meV_per_atom": 10, "magnetic_order": "none"}, "notes_on_the_results": {"notes": ["Where the edges lie is less sure than the gap, since other valleys may come close.", "In HSE06, by the DFT code, at the same positions and without spin–orbit coupling, the layer's gap is 6.50 eV, direct or nearly so. The crystal's gap in HSE06 is 5.88 eV."]}, "run_times": {"this_property": ["r²SCAN+rVV10 single point, 13 runs (12 atoms): from 18 s (60 k-points) to 38 s (12 k-points, cell with vacuum) on 4 vCPUs (Intel Xeon), summing to 5.2 min.", "r²SCAN+rVV10 single point (12 atoms, 60 k-points): 7 s on 16 vCPUs (Intel Xeon).", "r²SCAN+rVV10 relaxation in a fixed cell, 4 runs (12 atoms, 12 k-points, cell with vacuum): from 11 s to 16 s (both of those: 4 steps) on 16 vCPUs, summing to 58 s.", "r²SCAN+rVV10 single point with band energies, 2 runs (12 atoms, 12 k-points, cell with vacuum): 20 s (bands at 43 k-points) and 24 s (bands at 42 k-points) on 16 vCPUs.", "HSE06 single point with band energies (12 atoms, 6 k-points, bands at 5 k-points, cell with vacuum): 29 s on 32 vCPUs (AMD EPYC).", "HSE06 single point with band energies (12 atoms, 24 k-points, bands at 2 k-points): 14 s on 16 vCPUs (AMD EPYC).", "Together these used 69 vCPU-minutes."]}}